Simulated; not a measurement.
{"material": "amorphous Sr₀.₈Al₀.₂O₁.₁ on GaN", "family": "amorphous insulators on GaN and silicon carbide", "design": {"channel": "GaN", "host": "Sr", "guest": "Al", "share": 0.2, "nitrogen": 0}, "what": "one periodic stack of amorphous Sr₀.₈Al₀.₂O₁.₁ and GaN(0001), with two interfaces", "formula": "Al10Ga120Sr40H18N120O64", "method": "Quenched from the melt with the learned potential PET-MAD, and partly relaxed in r²SCAN with the channel's inner planes held. The barriers use this stack's line-up, HSE06 edges for the channel, and dielectric-dependent PBE0 edges for the vibrating glass. The channel is two mirrored halves, whose backs are capped with hydrogen and face each other across a gap.", "check_against_measurements": {"summary": "Barriers for holes were compared with 18 photoemission values from three groups, mostly of simple oxides on GaN. A change of insulator within one group's values was 0.63 eV off, against 1.03 eV for predicting no change, but among the metal oxides alone it was hardly better than predicting no change. Barriers for electrons failed the same check (1.6 eV off, no better than no change), and oxynitrides, the interface's own dipole and the other properties are unchecked.", "properties": {"barrier for holes": {"bar": "missed, with an error in a change of 0.63 eV, where 0.5 was allowed and predicting no change gives 1.03", "least_change_taken_as_resolved": "0.65 eV"}}, "failed": {"barrier for electrons": "an error in a change of 1.63 eV, against a bar of 0.50 and 1.60 for predicting no change"}}, "known_limit": "Against 12 measured cases on GaN and SiC, ten of this method's conduction edges were within about 0.8 eV, as often high as low. MgO's was about 3 eV too low, and that of an oxide of Al and Ti 1.5 eV too high. So a change in the barrier for electrons between insulators was no better than predicting none.", "caveats": ["By our own rule, a cell is partly crystallised if its cations' strongest Bragg peak is over half a perfect crystal's. Glassy ones have 0.15 to 0.4 of it, and some lie between.", "The hybrid's gaps of these glasses can miss those of real films by about 2 eV either way. Silica's is 9.9 eV against a measured 8.9 (Afanas'ev and Stesmans, 2000), and MgO's barriers on GaN are 2.3 eV for holes and 0.1 for electrons, against a measured 1.2 and 2.8 (Supardan and colleagues, 2019)."], "quench_ps": 13.8, "partly_crystallised": false, "strongest_bragg_peak_of_the_cations": 0.255, "barriers_ev": {"electrons": 1.431, "holes": 0.386}, "r2scan_gap_at_one_k_point_ev": 1.832, "largest_force_left_ev_angstrom": 0.082, "structure_from_learned_potential": {"lattice_angstrom": [[9.567, 5.524, 0.0], [-9.567, 5.524, 0.0], [0.0, 0.0, 49.784]], "sites_fractional": [["Ga", 0.9967, 0.4962, 0.5639], ["Ga", 0.1656, 0.8287, 0.5628], ["Ga", 0.0036, 0.998, 0.5622], ["Ga", 0.1664, 0.3283, 0.5667], ["Ga", 0.3307, 0.6686, 0.5673], ["Ga", 0.3326, 0.1641, 0.5622], ["Ga", 0.4992, 0.5068, 0.5666], ["Ga", 0.6728, 0.8341, 0.5537], ["Ga", 0.502, 0.0022, 0.5565], ["Ga", 0.6613, 0.3393, 0.5666], ["Ga", 0.8374, 0.6662, 0.5624], ["Ga", 0.8269, 0.156, 0.5664], ["N", 0.1668, 0.6641, 0.5508], ["N", 0.3323, 0.9946, 0.5496], ["N", 0.1674, 0.167, 0.55], ["N", 0.3303, 0.5027, 0.5527], ["N", 0.5023, 0.8331, 0.5509], ["N", 0.496, 0.3373, 0.5514], ["N", 0.6683, 0.6646, 0.5501], ["N", 0.8387, 0.0014, 0.5492], ["N", 0.6677, 0.1713, 0.5517], ["N", 0.8303, 0.4954, 0.5505], ["N", 0.003, 0.8322, 0.5492], ["N", 0.9954, 0.3256, 0.5531], ["Ga", 0.1665, 0.6658, 0.5118], ["Ga", 0.331, 0.9993, 0.5102], ["Ga", 0.1671, 0.1681, 0.5114], ["Ga", 0.3325, 0.4997, 0.513], ["Ga", 0.4971, 0.8311, 0.5099], ["Ga", 0.5001, 0.3345, 0.5122], ["Ga", 0.6664, 0.6625, 0.5104], ["Ga", 0.8372, 0.0036, 0.51], ["Ga", 0.6698, 0.1706, 0.5115], ["Ga", 0.8331, 0.4986, 0.5117], ["Ga", 0.0003, 0.8331, 0.5108], ["Ga", 0.0004, 0.3326, 0.5129], ["N", 0.0, 0.5, 0.4986], ["N", 0.1667, 0.8333, 0.4986], ["N", 0.0, 0.0, 0.4986], ["N", 0.1667, 0.3333, 0.4986], ["N", 0.3333, 0.6667, 0.4986], ["N", 0.3333, 0.1667, 0.4986], ["N", 0.5, 0.5, 0.4986], ["N", 0.6667, 0.8333, 0.4986], ["N", 0.5, 0.0, 0.4986], ["N", 0.6667, 0.3333, 0.4986], ["N", 0.8333, 0.6667, 0.4986], ["N", 0.8333, 0.1667, 0.4986], ["Ga", 0.0, 0.5, 0.4592], ["Ga", 0.1667, 0.8333, 0.4592], ["Ga", 0.0, 0.0, 0.4592], ["Ga", 0.1667, 0.3333, 0.4592], ["Ga", 0.3333, 0.6667, 0.4592], ["Ga", 0.3333, 0.1667, 0.4592], ["Ga", 0.5, 0.5, 0.4592], ["Ga", 0.6667, 0.8333, 0.4592], ["Ga", 0.5, 0.0, 0.4592], ["Ga", 0.6667, 0.3333, 0.4592], ["Ga", 0.8333, 0.6667, 0.4592], ["Ga", 0.8333, 0.1667, 0.4592], ["N", 0.1667, 0.6667, 0.4464], ["N", 0.3333, 1.0, 0.4464], ["N", 0.1667, 0.1667, 0.4464], ["N", 0.3333, 0.5, 0.4464], ["N", 0.5, 0.8333, 0.4464], ["N", 0.5, 0.3333, 0.4464], ["N", 0.6667, 0.6667, 0.4464], ["N", 0.8333, 1.0, 0.4464], ["N", 0.6667, 0.1667, 0.4464], ["N", 0.8333, 0.5, 0.4464], ["N", 0.0, 0.8333, 0.4464], ["N", 1.0, 0.3333, 0.4464], ["Ga", 0.1667, 0.6667, 0.4071], ["Ga", 0.3333, 1.0, 0.4071], ["Ga", 0.1667, 0.1667, 0.4071], ["Ga", 0.3333, 0.5, 0.4071], ["Ga", 0.5, 0.8333, 0.4071], ["Ga", 0.5, 0.3333, 0.4071], ["Ga", 0.6667, 0.6667, 0.4071], ["Ga", 0.8333, 1.0, 0.4071], ["Ga", 0.6667, 0.1667, 0.4071], ["Ga", 0.8333, 0.5, 0.4071], ["Ga", 0.0, 0.8333, 0.4071], ["Ga", 1.0, 0.3333, 0.4071], ["N", 0.0, 0.5, 0.3942], ["N", 0.1667, 0.8333, 0.3942], ["N", 0.0, 0.0, 0.3942], ["N", 0.1667, 0.3333, 0.3942], ["N", 0.3333, 0.6667, 0.3942], ["N", 0.3333, 0.1667, 0.3942], ["N", 0.5, 0.5, 0.3942], ["N", 0.6667, 0.8333, 0.3942], ["N", 0.5, 0.0, 0.3942], ["N", 0.6667, 0.3333, 0.3942], ["N", 0.8333, 0.6667, 0.3942], ["N", 0.8333, 0.1667, 0.3942], ["Ga", 0.0, 0.5, 0.3549], ["Ga", 0.1667, 0.8333, 0.3549], ["Ga", 0.0, 0.0, 0.3549], ["Ga", 0.1667, 0.3333, 0.3549], ["Ga", 0.3333, 0.6667, 0.3549], ["Ga", 0.3333, 0.1667, 0.3549], ["Ga", 0.5, 0.5, 0.3549], ["Ga", 0.6667, 0.8333, 0.3549], ["Ga", 0.5, 0.0, 0.3549], ["Ga", 0.6667, 0.3333, 0.3549], ["Ga", 0.8333, 0.6667, 0.3549], ["Ga", 0.8333, 0.1667, 0.3549], ["N", 0.1667, 0.6667, 0.3421], ["N", 0.3333, 1.0, 0.3421], ["N", 0.1667, 0.1667, 0.3421], ["N", 0.3333, 0.5, 0.3421], ["N", 0.5, 0.8333, 0.3421], ["N", 0.5, 0.3333, 0.3421], ["N", 0.6667, 0.6667, 0.3421], ["N", 0.8333, 1.0, 0.3421], ["N", 0.6667, 0.1667, 0.3421], ["N", 0.8333, 0.5, 0.3421], ["N", 0.0, 0.8333, 0.3421], ["N", 1.0, 0.3333, 0.3421], ["H", 0.3333, 1.0, 0.3216], ["H", 0.1667, 0.1667, 0.3216], ["H", 0.3333, 0.5, 0.3216], ["H", 0.5, 0.8333, 0.3216], ["H", 0.6667, 0.6667, 0.3216], ["H", 0.6667, 0.1667, 0.3216], ["H", 0.8333, 0.5, 0.3216], ["H", 0.0, 0.8333, 0.3216], ["H", 1.0, 0.3333, 0.3216], ["Ga", 0.0018, 0.4977, 0.0008], ["Ga", 0.1606, 0.8313, 0.0083], ["Ga", 0.0262, 0.0075, 0.0013], ["Ga", 0.1714, 0.338, 0.0091], ["Ga", 0.3409, 0.6779, 0.9964], ["Ga", 0.3301, 0.1424, 0.9956], ["Ga", 0.4954, 0.4917, 0.9945], ["Ga", 0.6741, 0.8366, 0.9972], ["Ga", 0.49, 0.0089, 0.0033], ["Ga", 0.6696, 0.3271, 0.9955], ["Ga", 0.8361, 0.6631, 0.9961], ["Ga", 0.8391, 0.1616, 0.0003], ["N", 0.169, 0.6663, 0.0124], ["N", 0.3228, 0.9929, 0.0175], ["N", 0.1807, 0.1772, 0.0149], ["N", 0.3385, 0.509, 0.0114], ["N", 0.5059, 0.8423, 0.0115], ["N", 0.4988, 0.3256, 0.0087], ["N", 0.6648, 0.6617, 0.0095], ["N", 0.847, 0.9986, 0.0117], ["N", 0.6721, 0.1663, 0.0126], ["N", 0.8328, 0.4965, 0.0116], ["N", 0.9929, 0.8279, 0.0144], ["N", 0.0006, 0.3317, 0.0146], ["Ga", 0.1676, 0.6649, 0.0526], ["Ga", 0.3335, 0.0012, 0.055], ["Ga", 0.1687, 0.1659, 0.0535], ["Ga", 0.3382, 0.5045, 0.0521], ["Ga", 0.5016, 0.8346, 0.0512], ["Ga", 0.4999, 0.3322, 0.0495], ["Ga", 0.6665, 0.6656, 0.05], ["Ga", 0.8344, 0.9991, 0.0514], ["Ga", 0.6682, 0.1685, 0.0518], ["Ga", 0.8317, 0.4995, 0.051], ["Ga", 0.9963, 0.8317, 0.0533], ["Ga", 0.9979, 0.3326, 0.0536], ["N", 0.0, 0.5, 0.065], ["N", 0.1667, 0.8333, 0.065], ["N", 0.0, 0.0, 0.065], ["N", 0.1667, 0.3333, 0.065], ["N", 0.3333, 0.6667, 0.065], ["N", 0.3333, 0.1667, 0.065], ["N", 0.5, 0.5, 0.065], ["N", 0.6667, 0.8333, 0.065], ["N", 0.5, 0.0, 0.065], ["N", 0.6667, 0.3333, 0.065], ["N", 0.8333, 0.6667, 0.065], ["N", 0.8333, 0.1667, 0.065], ["Ga", 0.0, 0.5, 0.1043], ["Ga", 0.1667, 0.8333, 0.1043], ["Ga", 0.0, 0.0, 0.1043], ["Ga", 0.1667, 0.3333, 0.1043], ["Ga", 0.3333, 0.6667, 0.1043], ["Ga", 0.3333, 0.1667, 0.1043], ["Ga", 0.5, 0.5, 0.1043], ["Ga", 0.6667, 0.8333, 0.1043], ["Ga", 0.5, 0.0, 0.1043], ["Ga", 0.6667, 0.3333, 0.1043], ["Ga", 0.8333, 0.6667, 0.1043], ["Ga", 0.8333, 0.1667, 0.1043], ["N", 0.1667, 0.6667, 0.1172], ["N", 0.3333, 1.0, 0.1172], ["N", 0.1667, 0.1667, 0.1172], ["N", 0.3333, 0.5, 0.1172], ["N", 0.5, 0.8333, 0.1172], ["N", 0.5, 0.3333, 0.1172], ["N", 0.6667, 0.6667, 0.1172], ["N", 0.8333, 1.0, 0.1172], ["N", 0.6667, 0.1667, 0.1172], ["N", 0.8333, 0.5, 0.1172], ["N", 0.0, 0.8333, 0.1172], ["N", 1.0, 0.3333, 0.1172], ["Ga", 0.1667, 0.6667, 0.1565], ["Ga", 0.3333, 1.0, 0.1565], ["Ga", 0.1667, 0.1667, 0.1565], ["Ga", 0.3333, 0.5, 0.1565], ["Ga", 0.5, 0.8333, 0.1565], ["Ga", 0.5, 0.3333, 0.1565], ["Ga", 0.6667, 0.6667, 0.1565], ["Ga", 0.8333, 1.0, 0.1565], ["Ga", 0.6667, 0.1667, 0.1565], ["Ga", 0.8333, 0.5, 0.1565], ["Ga", 0.0, 0.8333, 0.1565], ["Ga", 1.0, 0.3333, 0.1565], ["N", 0.0, 0.5, 0.1694], ["N", 0.1667, 0.8333, 0.1694], ["N", 0.0, 0.0, 0.1694], ["N", 0.1667, 0.3333, 0.1694], ["N", 0.3333, 0.6667, 0.1694], ["N", 0.3333, 0.1667, 0.1694], ["N", 0.5, 0.5, 0.1694], ["N", 0.6667, 0.8333, 0.1694], ["N", 0.5, 0.0, 0.1694], ["N", 0.6667, 0.3333, 0.1694], ["N", 0.8333, 0.6667, 0.1694], ["N", 0.8333, 0.1667, 0.1694], ["Ga", 0.0, 0.5, 0.2087], ["Ga", 0.1667, 0.8333, 0.2087], ["Ga", 0.0, 0.0, 0.2087], ["Ga", 0.1667, 0.3333, 0.2087], ["Ga", 0.3333, 0.6667, 0.2087], ["Ga", 0.3333, 0.1667, 0.2087], ["Ga", 0.5, 0.5, 0.2087], ["Ga", 0.6667, 0.8333, 0.2087], ["Ga", 0.5, 0.0, 0.2087], ["Ga", 0.6667, 0.3333, 0.2087], ["Ga", 0.8333, 0.6667, 0.2087], ["Ga", 0.8333, 0.1667, 0.2087], ["N", 0.1667, 0.6667, 0.2215], ["N", 0.3333, 1.0, 0.2215], ["N", 0.1667, 0.1667, 0.2215], ["N", 0.3333, 0.5, 0.2215], ["N", 0.5, 0.8333, 0.2215], ["N", 0.5, 0.3333, 0.2215], ["N", 0.6667, 0.6667, 0.2215], ["N", 0.8333, 1.0, 0.2215], ["N", 0.6667, 0.1667, 0.2215], ["N", 0.8333, 0.5, 0.2215], ["N", 0.0, 0.8333, 0.2215], ["N", 1.0, 0.3333, 0.2215], ["H", 0.3333, 1.0, 0.242], ["H", 0.1667, 0.1667, 0.242], ["H", 0.3333, 0.5, 0.242], ["H", 0.5, 0.8333, 0.242], ["H", 0.6667, 0.6667, 0.242], ["H", 0.6667, 0.1667, 0.242], ["H", 0.8333, 0.5, 0.242], ["H", 0.0, 0.8333, 0.242], ["H", 1.0, 0.3333, 0.242], ["Sr", 0.1531, 0.6691, 0.7961], ["Sr", 0.1815, 0.3956, 0.9372], ["Sr", 0.5234, 0.6824, 0.9339], ["O", 0.3492, 0.7175, 0.6027], ["Sr", 0.7145, 0.5003, 0.923], ["O", 0.0243, 0.2202, 0.7652], ["Sr", 0.9655, 0.7421, 0.7428], ["Sr", 0.9316, 0.1634, 0.8867], ["O", 0.5167, 0.5484, 0.6023], ["O", 0.7046, 0.7976, 0.7945], ["O", 0.6301, 0.3411, 0.8133], ["O", 0.142, 0.4338, 0.6962], ["Al", 0.7134, 0.2456, 0.8026], ["O", 0.6855, 0.8623, 0.9607], ["Sr", 0.2671, 0.3878, 0.7753], ["O", 0.3521, 0.3852, 0.6691], ["O", 0.3324, 0.9075, 0.7911], ["Sr", 0.1911, 0.9728, 0.8171], ["Sr", 0.2653, 0.4913, 0.8457], ["O", 0.1715, 0.3124, 0.6034], ["O", 0.1077, 0.175, 0.9163], ["O", 0.0999, 0.6181, 0.7498], ["Sr", 0.262, 0.7143, 0.7155], ["Sr", 0.5709, 0.5445, 0.8097], ["O", 0.5198, 0.9059, 0.7244], ["O", 0.4843, 0.5241, 0.8565], ["Sr", 0.9241, 0.9001, 0.9388], ["Al", 0.9995, 0.6672, 0.6133], ["O", 0.6387, 0.3425, 0.6023], ["O", 0.8967, 0.3726, 0.8017], ["O", 0.4431, 0.5961, 0.7093], ["Sr", 0.2881, 0.1031, 0.9282], ["Sr", 0.1718, 0.4962, 0.6287], ["O", 0.9374, 0.3411, 0.9179], ["O", 0.5073, 0.4891, 0.7628], ["O", 0.7952, 0.8165, 0.7186], ["Sr", 0.7159, 0.2248, 0.631], ["Sr", 0.2916, 0.8207, 0.8785], ["O", 0.5308, 0.284, 0.8989], ["O", 0.9554, 0.3039, 0.6537], ["O", 0.0142, 0.1171, 0.6872], ["Al", 0.5372, 0.1344, 0.8919], ["O", 0.2426, 0.2803, 0.8209], ["O", 0.5142, 0.8545, 0.8524], ["O", 0.1905, 0.5844, 0.9037], ["O", 0.3349, 0.6026, 0.8015], ["O", 0.6747, 0.3685, 0.6662], ["Sr", 0.9693, 0.1798, 0.8129], ["Al", 0.1596, 0.9899, 0.612], ["O", 0.1536, 0.871, 0.7064], ["Sr", 0.6231, 0.3682, 0.7576], ["O", 0.0177, 0.3834, 0.8631], ["Sr", 0.932, 0.3738, 0.7517], ["Sr", 0.9486, 0.8489, 0.6765], ["Sr", 0.8752, 0.0533, 0.7334], ["O", 0.7245, 0.3368, 0.9589], ["Sr", 0.2447, 0.1276, 0.6924], ["Sr", 0.5907, 0.7181, 0.748], ["Sr", 0.908, 0.4844, 0.6845], ["O", 0.0286, 0.4775, 0.9648], ["Sr", 0.5952, 0.8186, 0.6853], ["Al", 0.9985, 0.2689, 0.6863], ["O", 0.7323, 0.7831, 0.6509], ["Sr", 0.4459, 0.2948, 0.8522], ["O", 0.6859, 0.1168, 0.883], ["Al", 0.8792, 0.3354, 0.9508], ["Al", 0.0151, 0.4738, 0.8925], ["O", 0.153, 0.0263, 0.9727], ["Sr", 0.9712, 0.114, 0.6315], ["Sr", 0.9646, 0.7871, 0.8748], ["O", 0.1515, 0.8285, 0.6016], ["O", 0.86, 0.6725, 0.5984], ["Sr", 0.8743, 0.5017, 0.8401], ["O", 0.7467, 0.7441, 0.9061], ["O", 0.4389, 0.9957, 0.9135], ["O", 0.666, 0.1812, 0.7694], ["O", 0.3337, 0.656, 0.6649], ["O", 0.7768, 0.0844, 0.6005], ["O", 0.461, 0.4764, 0.9579], ["Sr", 0.6125, 0.1465, 0.6954], ["O", 0.0096, 0.524, 0.6005], ["O", 0.3162, 0.1167, 0.5976], ["Sr", 0.6608, 0.753, 0.8629], ["O", 0.9277, 0.9588, 0.8364], ["O", 0.7952, 0.5047, 0.7249], ["O", 0.9897, 0.6648, 0.648], ["O", 0.3439, 0.702, 0.9602], ["Sr", 0.6998, 0.558, 0.6324], ["Sr", 0.3827, 0.3178, 0.6242], ["O", 0.5555, 0.9889, 0.6538], ["O", 0.9092, 0.5504, 0.8902], ["Sr", 0.1347, 0.7115, 0.9416], ["O", 0.8538, 0.1765, 0.9635], ["O", 0.1235, 0.8756, 0.911], ["O", 0.6938, 0.1054, 0.8234], ["O", 0.7928, 0.6707, 0.8331], ["O", 0.4626, 0.216, 0.7198], ["O", 0.9907, 0.8342, 0.7892], ["Sr", 0.5932, 0.8182, 0.6187], ["Al", 0.8594, 0.8203, 0.8115], ["O", 0.4466, 0.0859, 0.9724], ["Sr", 0.3105, 0.8487, 0.6444], ["Sr", 0.5143, 0.8539, 0.8039], ["Sr", 0.6002, 0.0303, 0.9474], ["O", 0.1178, 0.7529, 0.8426], ["O", 0.4574, 0.0752, 0.8587], ["Sr", 0.5698, 0.4561, 0.7011], ["Sr", 0.43, 0.0224, 0.7513], ["Al", 0.3175, 0.5093, 0.6844], ["O", 0.8857, 0.6834, 0.9607], ["Al", 0.5959, 0.0373, 0.8527], ["O", 0.175, 0.0221, 0.6463], ["O", 0.0138, 0.9878, 0.5984], ["O", 0.8573, 0.2397, 0.7075]]}, "structure_after_r2scan": {"lattice_angstrom": [[9.567, 5.524, 0.0], [-9.567, 5.524, 0.0], [0.0, 0.0, 49.784]], "sites_fractional": [["Ga", 0.9944, 0.4957, 0.5638], ["Ga", 0.1659, 0.8286, 0.5632], ["Ga", 0.0043, 0.9988, 0.5632], ["Ga", 0.1655, 0.3287, 0.5664], ["Ga", 0.3237, 0.6611, 0.5661], ["Ga", 0.3317, 0.1633, 0.5626], ["Ga", 0.4996, 0.5086, 0.5662], ["Ga", 0.6717, 0.8357, 0.5564], ["Ga", 0.5019, 0.002, 0.5576], ["Ga", 0.6606, 0.3401, 0.567], ["Ga", 0.8375, 0.6675, 0.563], ["Ga", 0.8244, 0.1571, 0.5664], ["N", 0.1628, 0.6632, 0.5503], ["N", 0.3322, 0.9946, 0.5498], ["N", 0.1669, 0.1665, 0.5501], ["N", 0.3303, 0.5002, 0.5517], ["N", 0.5, 0.8318, 0.5513], ["N", 0.4952, 0.3371, 0.5517], ["N", 0.6693, 0.6674, 0.5504], ["N", 0.8383, 0.0014, 0.55], ["N", 0.6659, 0.1721, 0.5514], ["N", 0.8286, 0.4965, 0.5505], ["N", 0.0031, 0.8333, 0.5496], ["N", 0.9942, 0.326, 0.5529], ["Ga", 0.1658, 0.6659, 0.5117], ["Ga", 0.3312, 0.9992, 0.5106], ["Ga", 0.1669, 0.1678, 0.5116], ["Ga", 0.3325, 0.4991, 0.5127], ["Ga", 0.4977, 0.8312, 0.5105], ["Ga", 0.5, 0.3346, 0.5125], ["Ga", 0.6668, 0.6639, 0.5109], ["Ga", 0.8367, 0.0028, 0.5108], ["Ga", 0.6691, 0.1705, 0.5117], ["Ga", 0.8327, 0.4989, 0.5119], ["Ga", 0.0004, 0.8334, 0.5112], ["Ga", 0.0001, 0.3325, 0.5129], ["N", 0.0, 0.5, 0.4986], ["N", 0.1667, 0.8333, 0.4986], ["N", 0.0, 0.0, 0.4986], ["N", 0.1667, 0.3333, 0.4986], ["N", 0.3333, 0.6667, 0.4986], ["N", 0.3333, 0.1667, 0.4986], ["N", 0.5, 0.5, 0.4986], ["N", 0.6667, 0.8333, 0.4986], ["N", 0.5, 0.0, 0.4986], ["N", 0.6667, 0.3333, 0.4986], ["N", 0.8333, 0.6667, 0.4986], ["N", 0.8333, 0.1667, 0.4986], ["Ga", 0.0, 0.5, 0.4592], ["Ga", 0.1667, 0.8333, 0.4592], ["Ga", 0.0, 0.0, 0.4592], ["Ga", 0.1667, 0.3333, 0.4592], ["Ga", 0.3333, 0.6667, 0.4592], ["Ga", 0.3333, 0.1667, 0.4592], ["Ga", 0.5, 0.5, 0.4592], ["Ga", 0.6667, 0.8333, 0.4592], ["Ga", 0.5, 0.0, 0.4592], ["Ga", 0.6667, 0.3333, 0.4592], ["Ga", 0.8333, 0.6667, 0.4592], ["Ga", 0.8333, 0.1667, 0.4592], ["N", 0.1667, 0.6667, 0.4464], ["N", 0.3333, 1.0, 0.4464], ["N", 0.1667, 0.1667, 0.4464], ["N", 0.3333, 0.5, 0.4464], ["N", 0.5, 0.8333, 0.4464], ["N", 0.5, 0.3333, 0.4464], ["N", 0.6667, 0.6667, 0.4464], ["N", 0.8333, 1.0, 0.4464], ["N", 0.6667, 0.1667, 0.4464], ["N", 0.8333, 0.5, 0.4464], ["N", 0.0, 0.8333, 0.4464], ["N", 1.0, 0.3333, 0.4464], ["Ga", 0.1667, 0.6667, 0.4071], ["Ga", 0.3333, 1.0, 0.4071], ["Ga", 0.1667, 0.1667, 0.4071], ["Ga", 0.3333, 0.5, 0.4071], ["Ga", 0.5, 0.8333, 0.4071], ["Ga", 0.5, 0.3333, 0.4071], ["Ga", 0.6667, 0.6667, 0.4071], ["Ga", 0.8333, 1.0, 0.4071], ["Ga", 0.6667, 0.1667, 0.4071], ["Ga", 0.8333, 0.5, 0.4071], ["Ga", 0.0, 0.8333, 0.4071], ["Ga", 1.0, 0.3333, 0.4071], ["N", 0.0, 0.5, 0.3942], ["N", 0.1667, 0.8333, 0.3942], ["N", 0.0, 0.0, 0.3942], ["N", 0.1667, 0.3333, 0.3942], ["N", 0.3333, 0.6667, 0.3942], ["N", 0.3333, 0.1667, 0.3942], ["N", 0.5, 0.5, 0.3942], ["N", 0.6667, 0.8333, 0.3942], ["N", 0.5, 0.0, 0.3942], ["N", 0.6667, 0.3333, 0.3942], ["N", 0.8333, 0.6667, 0.3942], ["N", 0.8333, 0.1667, 0.3942], ["Ga", 0.0, 0.5, 0.3549], ["Ga", 0.1667, 0.8333, 0.3549], ["Ga", 0.0, 0.0, 0.3549], ["Ga", 0.1667, 0.3333, 0.3549], ["Ga", 0.3333, 0.6667, 0.3549], ["Ga", 0.3333, 0.1667, 0.3549], ["Ga", 0.5, 0.5, 0.3549], ["Ga", 0.6667, 0.8333, 0.3549], ["Ga", 0.5, 0.0, 0.3549], ["Ga", 0.6667, 0.3333, 0.3549], ["Ga", 0.8333, 0.6667, 0.3549], ["Ga", 0.8333, 0.1667, 0.3549], ["N", 0.1667, 0.6667, 0.3421], ["N", 0.3333, 1.0, 0.3421], ["N", 0.1667, 0.1667, 0.3421], ["N", 0.3333, 0.5, 0.3421], ["N", 0.5, 0.8333, 0.3421], ["N", 0.5, 0.3333, 0.3421], ["N", 0.6667, 0.6667, 0.3421], ["N", 0.8333, 1.0, 0.3421], ["N", 0.6667, 0.1667, 0.3421], ["N", 0.8333, 0.5, 0.3421], ["N", 0.0, 0.8333, 0.3421], ["N", 1.0, 0.3333, 0.3421], ["H", 0.3333, 1.0, 0.3216], ["H", 0.1667, 0.1667, 0.3216], ["H", 0.3333, 0.5, 0.3216], ["H", 0.5, 0.8333, 0.3216], ["H", 0.6667, 0.6667, 0.3216], ["H", 0.6667, 0.1667, 0.3216], ["H", 0.8333, 0.5, 0.3216], ["H", 0.0, 0.8333, 0.3216], ["H", 1.0, 0.3333, 0.3216], ["Ga", 0.0026, 0.5037, 0.0009], ["Ga", 0.1598, 0.8466, 0.0036], ["Ga", 0.02, 0.9997, 0.0023], ["Ga", 0.1709, 0.337, 0.0083], ["Ga", 0.3347, 0.6759, 0.9962], ["Ga", 0.3403, 0.1471, 0.9976], ["Ga", 0.4989, 0.4965, 0.995], ["Ga", 0.6705, 0.8382, 0.9974], ["Ga", 0.4915, 0.0086, 0.0034], ["Ga", 0.6681, 0.3282, 0.9964], ["Ga", 0.8334, 0.6636, 0.9968], ["Ga", 0.8383, 0.1644, 0.0002], ["N", 0.168, 0.6758, 0.0114], ["N", 0.3256, 0.9935, 0.018], ["N", 0.1794, 0.1737, 0.0131], ["N", 0.3374, 0.508, 0.0114], ["N", 0.502, 0.8401, 0.0114], ["N", 0.5006, 0.33, 0.0099], ["N", 0.6643, 0.6653, 0.0102], ["N", 0.8457, 0.0008, 0.0116], ["N", 0.672, 0.1671, 0.0131], ["N", 0.8317, 0.4972, 0.012], ["N", 0.988, 0.8243, 0.0157], ["N", 0.0021, 0.3348, 0.0141], ["Ga", 0.1678, 0.6685, 0.0514], ["Ga", 0.3327, 0.9998, 0.055], ["Ga", 0.1689, 0.1658, 0.0529], ["Ga", 0.338, 0.5046, 0.0518], ["Ga", 0.5005, 0.8341, 0.0511], ["Ga", 0.5007, 0.3333, 0.0501], ["Ga", 0.6671, 0.6664, 0.0501], ["Ga", 0.8342, 0.9992, 0.0514], ["Ga", 0.6677, 0.1683, 0.0519], ["Ga", 0.8319, 0.4999, 0.0511], ["Ga", 0.9973, 0.8307, 0.0535], ["Ga", 0.998, 0.3333, 0.0532], ["N", 0.0, 0.5, 0.065], ["N", 0.1667, 0.8333, 0.065], ["N", 0.0, 0.0, 0.065], ["N", 0.1667, 0.3333, 0.065], ["N", 0.3333, 0.6667, 0.065], ["N", 0.3333, 0.1667, 0.065], ["N", 0.5, 0.5, 0.065], ["N", 0.6667, 0.8333, 0.065], ["N", 0.5, 0.0, 0.065], ["N", 0.6667, 0.3333, 0.065], ["N", 0.8333, 0.6667, 0.065], ["N", 0.8333, 0.1667, 0.065], ["Ga", 0.0, 0.5, 0.1043], ["Ga", 0.1667, 0.8333, 0.1043], ["Ga", 0.0, 0.0, 0.1043], ["Ga", 0.1667, 0.3333, 0.1043], ["Ga", 0.3333, 0.6667, 0.1043], ["Ga", 0.3333, 0.1667, 0.1043], ["Ga", 0.5, 0.5, 0.1043], ["Ga", 0.6667, 0.8333, 0.1043], ["Ga", 0.5, 0.0, 0.1043], ["Ga", 0.6667, 0.3333, 0.1043], ["Ga", 0.8333, 0.6667, 0.1043], ["Ga", 0.8333, 0.1667, 0.1043], ["N", 0.1667, 0.6667, 0.1172], ["N", 0.3333, 1.0, 0.1172], ["N", 0.1667, 0.1667, 0.1172], ["N", 0.3333, 0.5, 0.1172], ["N", 0.5, 0.8333, 0.1172], ["N", 0.5, 0.3333, 0.1172], ["N", 0.6667, 0.6667, 0.1172], ["N", 0.8333, 1.0, 0.1172], ["N", 0.6667, 0.1667, 0.1172], ["N", 0.8333, 0.5, 0.1172], ["N", 0.0, 0.8333, 0.1172], ["N", 1.0, 0.3333, 0.1172], ["Ga", 0.1667, 0.6667, 0.1565], ["Ga", 0.3333, 1.0, 0.1565], ["Ga", 0.1667, 0.1667, 0.1565], ["Ga", 0.3333, 0.5, 0.1565], ["Ga", 0.5, 0.8333, 0.1565], ["Ga", 0.5, 0.3333, 0.1565], ["Ga", 0.6667, 0.6667, 0.1565], ["Ga", 0.8333, 1.0, 0.1565], ["Ga", 0.6667, 0.1667, 0.1565], ["Ga", 0.8333, 0.5, 0.1565], ["Ga", 0.0, 0.8333, 0.1565], ["Ga", 1.0, 0.3333, 0.1565], ["N", 0.0, 0.5, 0.1694], ["N", 0.1667, 0.8333, 0.1694], ["N", 0.0, 0.0, 0.1694], ["N", 0.1667, 0.3333, 0.1694], ["N", 0.3333, 0.6667, 0.1694], ["N", 0.3333, 0.1667, 0.1694], ["N", 0.5, 0.5, 0.1694], ["N", 0.6667, 0.8333, 0.1694], ["N", 0.5, 0.0, 0.1694], ["N", 0.6667, 0.3333, 0.1694], ["N", 0.8333, 0.6667, 0.1694], ["N", 0.8333, 0.1667, 0.1694], ["Ga", 0.0, 0.5, 0.2087], ["Ga", 0.1667, 0.8333, 0.2087], ["Ga", 0.0, 0.0, 0.2087], ["Ga", 0.1667, 0.3333, 0.2087], ["Ga", 0.3333, 0.6667, 0.2087], ["Ga", 0.3333, 0.1667, 0.2087], ["Ga", 0.5, 0.5, 0.2087], ["Ga", 0.6667, 0.8333, 0.2087], ["Ga", 0.5, 0.0, 0.2087], ["Ga", 0.6667, 0.3333, 0.2087], ["Ga", 0.8333, 0.6667, 0.2087], ["Ga", 0.8333, 0.1667, 0.2087], ["N", 0.1667, 0.6667, 0.2215], ["N", 0.3333, 1.0, 0.2215], ["N", 0.1667, 0.1667, 0.2215], ["N", 0.3333, 0.5, 0.2215], ["N", 0.5, 0.8333, 0.2215], ["N", 0.5, 0.3333, 0.2215], ["N", 0.6667, 0.6667, 0.2215], ["N", 0.8333, 1.0, 0.2215], ["N", 0.6667, 0.1667, 0.2215], ["N", 0.8333, 0.5, 0.2215], ["N", 0.0, 0.8333, 0.2215], ["N", 1.0, 0.3333, 0.2215], ["H", 0.3333, 1.0, 0.242], ["H", 0.1667, 0.1667, 0.242], ["H", 0.3333, 0.5, 0.242], ["H", 0.5, 0.8333, 0.242], ["H", 0.6667, 0.6667, 0.242], ["H", 0.6667, 0.1667, 0.242], ["H", 0.8333, 0.5, 0.242], ["H", 0.0, 0.8333, 0.242], ["H", 1.0, 0.3333, 0.242], ["Sr", 0.1351, 0.6616, 0.7984], ["Sr", 0.1735, 0.4193, 0.9362], ["Sr", 0.5222, 0.6882, 0.9341], ["O", 0.3222, 0.6858, 0.6014], ["Sr", 0.6898, 0.4923, 0.9248], ["O", 0.0066, 0.2122, 0.7695], ["Sr", 0.9591, 0.7205, 0.7431], ["Sr", 0.9117, 0.1616, 0.8913], ["O", 0.5207, 0.5532, 0.602], ["O", 0.6766, 0.7948, 0.7964], ["O", 0.6048, 0.3358, 0.8164], ["O", 0.1488, 0.4337, 0.6904], ["Al", 0.6876, 0.2394, 0.8058], ["O", 0.6769, 0.8698, 0.9613], ["Sr", 0.2437, 0.3915, 0.7788], ["O", 0.3686, 0.3847, 0.6686], ["O", 0.3001, 0.9002, 0.7895], ["Sr", 0.155, 0.967, 0.8149], ["Sr", 0.2442, 0.4895, 0.8497], ["O", 0.173, 0.3192, 0.6027], ["O", 0.0934, 0.1818, 0.9213], ["O", 0.089, 0.5902, 0.7524], ["Sr", 0.2643, 0.6807, 0.7208], ["Sr", 0.5348, 0.542, 0.8124], ["O", 0.5133, 0.8799, 0.7303], ["O", 0.4615, 0.5204, 0.8619], ["Sr", 0.9128, 0.9003, 0.939], ["Al", 0.003, 0.6679, 0.6131], ["O", 0.6372, 0.3461, 0.6028], ["O", 0.8697, 0.3674, 0.8036], ["O", 0.4446, 0.5928, 0.7086], ["Sr", 0.2693, 0.1052, 0.9297], ["Sr", 0.149, 0.4824, 0.6298], ["O", 0.9203, 0.3464, 0.9183], ["O", 0.4837, 0.4849, 0.7657], ["O", 0.8044, 0.8082, 0.7189], ["Sr", 0.6985, 0.2159, 0.6323], ["Sr", 0.2683, 0.8206, 0.8775], ["O", 0.5015, 0.2728, 0.9026], ["O", 0.933, 0.2774, 0.6544], ["O", 0.0216, 0.1147, 0.6891], ["Al", 0.5066, 0.1237, 0.8948], ["O", 0.2297, 0.2866, 0.8237], ["O", 0.4915, 0.8524, 0.8539], ["O", 0.1651, 0.5884, 0.9021], ["O", 0.3191, 0.6039, 0.8059], ["O", 0.6868, 0.3789, 0.668], ["Sr", 0.9498, 0.1812, 0.817], ["Al", 0.1634, 0.9897, 0.6129], ["O", 0.1534, 0.8195, 0.7024], ["Sr", 0.5925, 0.3564, 0.761], ["O", 0.9926, 0.3717, 0.8643], ["Sr", 0.9012, 0.3548, 0.755], ["Sr", 0.9517, 0.8474, 0.6775], ["Sr", 0.8942, 0.0509, 0.7348], ["O", 0.7156, 0.3409, 0.9597], ["Sr", 0.2579, 0.1508, 0.6892], ["Sr", 0.5955, 0.7166, 0.7491], ["Sr", 0.9191, 0.4893, 0.6864], ["O", 0.0205, 0.4854, 0.9646], ["Sr", 0.5985, 0.8281, 0.6875], ["Al", 0.9979, 0.2619, 0.686], ["O", 0.7432, 0.8052, 0.6511], ["Sr", 0.4236, 0.2907, 0.8543], ["O", 0.6578, 0.1035, 0.8882], ["Al", 0.8703, 0.3421, 0.9515], ["Al", 0.989, 0.4724, 0.8918], ["O", 0.1491, 0.9838, 0.9755], ["Sr", 0.9152, 0.065, 0.6325], ["Sr", 0.9413, 0.7863, 0.8745], ["O", 0.1517, 0.8289, 0.6015], ["O", 0.8626, 0.6757, 0.599], ["Sr", 0.8456, 0.5032, 0.8398], ["O", 0.7374, 0.761, 0.9062], ["O", 0.4049, 0.9828, 0.9159], ["O", 0.6324, 0.1679, 0.7733], ["O", 0.3583, 0.6549, 0.6611], ["O", 0.7606, 0.0829, 0.5998], ["O", 0.483, 0.4882, 0.9584], ["Sr", 0.6258, 0.1655, 0.6976], ["O", 0.999, 0.5181, 0.6002], ["O", 0.3172, 0.119, 0.5981], ["Sr", 0.6375, 0.7521, 0.8635], ["O", 0.92, 0.9554, 0.8345], ["O", 0.7818, 0.4822, 0.7283], ["O", 0.9972, 0.6617, 0.6481], ["O", 0.3274, 0.6798, 0.9597], ["Sr", 0.7024, 0.5597, 0.6326], ["Sr", 0.3769, 0.3243, 0.6222], ["O", 0.5413, 0.9943, 0.6609], ["O", 0.8811, 0.546, 0.8893], ["Sr", 0.1263, 0.7232, 0.9405], ["O", 0.847, 0.1832, 0.9637], ["O", 0.0975, 0.8802, 0.9111], ["O", 0.6777, 0.1059, 0.8274], ["O", 0.7627, 0.6674, 0.8339], ["O", 0.4551, 0.2124, 0.7202], ["O", 0.953, 0.8128, 0.7876], ["Sr", 0.5332, 0.7717, 0.624], ["Al", 0.8321, 0.8123, 0.8112], ["O", 0.4516, 0.0934, 0.9733], ["Sr", 0.2762, 0.8457, 0.6583], ["Sr", 0.4964, 0.8625, 0.8042], ["Sr", 0.5983, 0.041, 0.9454], ["O", 0.0935, 0.7534, 0.8422], ["O", 0.4398, 0.0738, 0.8612], ["Sr", 0.5786, 0.4596, 0.7021], ["Sr", 0.4149, 0.0085, 0.7501], ["Al", 0.3306, 0.5103, 0.6817], ["O", 0.8754, 0.6852, 0.9612], ["Al", 0.5771, 0.0341, 0.856], ["O", 0.1772, 0.0094, 0.6477], ["O", 0.0193, 0.9937, 0.5995], ["O", 0.869, 0.238, 0.71]]}, "definitions": "The barrier for holes is the channel's valence edge less the insulator's, and that for electrons is the insulator's conduction edge less the channel's. By our own rule, the glass's valence edge passes over one filled level for every 20 anions, which in oxides usually puts it 0.2 to 0.7 eV under the highest, and with nitrogen can put it further. Its conduction edge passes over up to as many empty levels that are spread over fewer than ten atoms.", "run_times": ["r²SCAN and HSE06 on the channel's crystal (4 atoms): 11 s on 16 vCPUs (Intel Xeon).", "melt, quench and vibrations of the glass with PET-MAD, 6 runs (105 atoms): 1,555 to 2,218 s each on 4 vCPUs (AMD EPYC).", "r²SCAN relaxation of the glass in the DFT code, 6 runs (105 atoms): 125 to 516 s each on 16 vCPUs (AMD EPYC, Intel Xeon).", "levels of the glass in the DFT code, once with HSE06 and twice with dielectric-dependent PBE0, 6 runs (105 atoms): 268 to 539 s each on 16 vCPUs (AMD EPYC, Intel Xeon).", "melt and quench of the insulator on the channel with PET-MAD, 10 runs (282 atoms): 695 to 1,873 s each on 16 vCPUs (AMD EPYC, Intel Xeon).", "r²SCAN relaxation of the stack in the DFT code, 10 runs (372 atoms): 544 to 1,100 s each on 16 vCPUs (AMD EPYC, Intel Xeon)."]}